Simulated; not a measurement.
{"formula": "Rb2Ag2ZrTeS3", "space_group": "P1", "property": "Bader charges", "method": {"name": "r²SCAN+rVV10, with Bader's analysis of the density", "program": "our DFT code", "known_error": "In our tests on over 100 crystals, our DFT code's and VASP's mean charges of an element differed by 0.01 e in the median, and by about 0.3 e at most, in perchlorates, where our DFT code's match a calculation with all the electrons."}, "notes": ["A Bader charge is not an oxidation state: in a salt it's usually smaller, and in an alloy it also counts how the atoms share the space.", "Our own script averages the atoms' charges, and gives any maximum of the density on a bond between two like atoms of a non-metal or metalloid to those atoms.", "The values leave out spin–orbit coupling.", "The remaining notes are on the crystal's structure and ground state.", "r²SCAN+rVV10 puts Cu's and Ag's filled d levels too high, so such a compound's gap is typically 0.6 to 1.1 eV too narrow, and can close."], "structure": {"cell": {"a": 6.136, "b": 6.143, "c": 7.509, "alpha": 66.44, "beta": 87.8, "gamma": 88.42}, "sites": [["Rb", "1a", 0, 0, 0], ["Rb", "1a", 0.4615, 0.527, -0.0012], ["Ag", "1a", 0.2434, 0.4823, 0.5274], ["Ag", "1a", 0.7697, 1.0001, 0.5274], ["Zr", "1a", 0.7458, 0.4987, 0.5269], ["Te", "1a", 0.4875, 0.8797, 0.2983], ["S", "1a", 0.52, 0.1728, 0.7325], ["S", "1a", 0.9611, 0.6116, 0.7402], ["S", "1a", 0.9798, 0.3773, 0.3163]], "relaxed_in": "r²SCAN+rVV10", "starting_structure": "a calculated one from the Open Quantum Materials Database"}, "values": {"mean_charges_e": {"Rb": 0.82, "Ag": 0.22, "Zr": 1.9, "Te": -0.83, "S": -1.05}, "mean_basin_volumes_Å3": {"Rb": 28.9, "Ag": 22.8, "Zr": 14.4, "Te": 44.4, "S": 32.4}}, "ground_state": {"method": "r²SCAN+rVV10", "program": "our DFT code", "energy_above_hull_meV_per_atom": 83, "magnetic_order": "none"}, "run_times": {"this_property": ["Our DFT code, r²SCAN+rVV10 single point with Bader charges (9 atoms, 160 k-points): 21 s on 16 vCPUs (Intel Xeon)."]}}